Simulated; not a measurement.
{"formula": "K2BiHCl6", "space_group": "P1", "property": "refractive index and optical absorption", "method": {"name": "r²SCAN with spin–orbit coupling, by independent particles, with the shift that would give HSE06's gap without the coupling, and without excitons, local fields or phonons", "program": "dft", "known_error": "In our tests it missed 15 measured gaps of compounds of Tl, Pb or Bi by 0.4 eV on average, mostly too low, and eight refractive indices were 4% too high."}, "notes": ["Each transition is smeared by 0.1 eV, which limits how well an onset is placed.", "The remaining notes are on the crystal's structure and ground state.", "Without spin–orbit coupling, the gap in r²SCAN+rVV10 of a compound of Pb, Bi or Po can be far wider than the real one, as it is in PbTe and Bi₂Te₃.", "With spin–orbit coupling a gap in r²SCAN+rVV10 is usually too narrow, so it needn't be nearer the real one than the gap without."], "caution": "The crystal's structure or ground state is in some doubt; see the notes after the results.", "structure": {"cell": {"a": 5.97, "b": 7.681, "c": 7.612, "alpha": 108.35, "beta": 111.81, "gamma": 104.07}, "sites": [["K", "1a", 0, 0, 0], ["K", "1a", 0.1588, 0.6741, 0.4501], ["Bi", "1a", 0.5774, 0.3595, 0.7739], ["H", "1a", 0.7734, 0.1449, 0.4164], ["Cl", "1a", 0.0199, 0.2482, 0.4234], ["Cl", "1a", 0.0543, 0.4033, 0.9564], ["Cl", "1a", 0.4488, 0.0602, 0.8855], ["Cl", "1a", 0.4941, 0.0322, 0.4079], ["Cl", "1a", 0.6856, 0.5912, 0.5868], ["Cl", "1a", 0.6987, 0.6839, 0.102]], "relaxed_in": "r²SCAN+rVV10", "starting_structure": "a calculated one from the Alexandria database"}, "values": {"refractive_index_at_long_wavelengths": 1.81, "electronic_permittivity": 3.27, "refractive_index_at_589_nm": 1.87, "refractive_index_at_589_nm_by_polarisation": {"at 43° from a": 1.83, "at 41° from c": 1.85, "at 42° from b": 1.92}, "birefringence_at_long_wavelengths": 0.074, "birefringence_at_589_nm": 0.087, "abbe_number": 18, "onset_of_direct_absorption_at_1_per_μm_eV": 3.92, "onset_above_band_gap_eV": 0.03, "onset_of_direct_absorption_at_10_per_μm_eV": 3.97, "direct_absorption_at_589_nm_per_μm": 0, "efficiency_of_an_ideal_solar_cell_0.5_μm_thick_by_direct_absorption_percent": 0.1}, "ground_state": {"method": "r²SCAN+rVV10", "program": "dft", "energy_above_hull_meV_per_atom": 47, "magnetic_order": "none"}, "notes_on_the_results": {"notes": ["Every transition is moved up by 0.57 eV, which without the coupling would make the least direct gap 4.87 eV, as in HSE06. The coupling narrows r²SCAN's least direct gap by 0.95 eV, to 3.35 eV, which the shift makes 3.92 eV. It narrows r²SCAN's band gap by 0.95 eV, and the same change turns the 4.85 eV in HSE06 into 3.90 eV.", "All polarisations reach 1 per μm together, at 3.92 eV.", "Up to 11 eV, the mean ε₂, smoothed by 0.1 eV, has peaks of 3.0 at 4.2 eV, 3.0 at 6.2 eV, 3.0 at 7.1 eV and 2.8 at 8.9 eV.", "Without the coupling, by the same functional and shift, absorption would reach 1 per μm at 4.87 eV, which is 0.02 eV above its band gap of 4.85 eV; the spread between polarisations would be 0.15 eV; the index at 589 nm would be 1.83; the Abbe number would be 24.9; a film's efficiency would be 0.0%.", "The remaining notes are on the crystal's structure and ground state.", "The crystal's relaxation moved far from the starting structure."]}, "run_times": {"this_property": ["r²SCAN single point (10 atoms, 36 k-points): 13 s on 4 vCPUs (Intel Xeon).", "r²SCAN single point (10 atoms, 175 k-points): 14 s on 16 vCPUs (Intel Xeon).", "r²SCAN single point with band energies (10 atoms, 36 k-points, bands at 156 k-points): 17 s on 16 vCPUs (Intel Xeon).", "r²SCAN single point with band energies, 2 runs (10 atoms, 36 k-points): 12 s (bands at 45 k-points) and 24 s (bands at 30 k-points) on 4 vCPUs.", "HSE06 single point with band energies (10 atoms, 36 k-points, bands at 8 k-points): 28 s on 16 vCPUs (Intel Xeon).", "r²SCAN+SOC single point with band energies (10 atoms, 36 k-points, with a search for the band edges over many further k-points): 18 s on 16 vCPUs (Intel Xeon).", "r²SCAN+SOC single point with independent-particle optics (10 atoms, 96 k-points, 768-point k-mesh for the optics, 178 bands): 13 min on 16 vCPUs (Intel Xeon).", "r²SCAN single point with independent-particle optics (10 atoms, 96 k-points, 768-point k-mesh for the optics, 89 bands): 96 s on 16 vCPUs (Intel Xeon).", "r²SCAN single point with independent-particle optics (10 atoms, 60 k-points, 30-point k-mesh for the optics, 89 bands, k·p interpolation between the k-points): 37 s on 4 vCPUs (AMD EPYC).", "Together these used 4.4 vCPU-hours."]}}